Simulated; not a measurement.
{"formula": "EuIn2As2", "space_group": "P6_3/mmc", "property": "Mössbauer parameters", "of": {"nucleus": "151Eu"}, "method": {"name": "r²SCAN+rVV10", "program": "dft", "known_error": "In our tests its isomer shifts missed 26 measured ones by 1.3 mm/s on average, of a range of 14."}, "notes": ["The parameters are for atoms at rest. Velocities are for the γ ray of 21.54 keV. The coupling is eQVzz, for the ground level's tabulated quadrupole moment Q of +903 mb (Stone, IAEA, INDC(NDS)-0833, 2021).", "The isomer shift is against EuF₃, from the density at the nucleus by a straight line that is fitted to the measured shifts of 26 sites. It spreads the shifts of Eu(II) about half as widely again as they are measured. For Eu(III) it has held only in oxides and a fluoride. Beside Cl and Br, r²SCAN left that ion partly divalent, and its shift 4 mm/s too low. We haven't compared this nucleus's calculated couplings with measured ones.", "Spin–orbit coupling is left out, which can move the gradients at and beside Eu and In. In our tests it moved some heavy elements' by next to nothing, and Bi's in Bi₂Se₃ by over half.", "The gradients are those of the magnetic state, whose order, uneven filling of the orbitals or slight distortion can give a site a gradient or an asymmetry that the structure's symmetry forbids.", "In a metal, Eu that is really trivalent or of intermediate valence can come out too nearly divalent, with a shift that is several mm/s too low.", "The remaining notes are on the crystal's structure and ground state.", "r²SCAN can make the volume of a compound of divalent Eu 5% too small."], "caution": "The crystal's structure or ground state is in some doubt; see the notes after the results.", "values": {"sites": {"Eu": {"isomer_shift_mm_per_s": -11.0, "quadrupole_coupling_mm_per_s": 3.63, "Vzz_1e21_V_per_m2": 2.89, "asymmetry": 0, "Vzz_axis": "along c"}}}, "structure": {"cell": {"a": 4.216, "c": 17.769}, "sites": [["Eu", "2a", 0, 0, 0], ["In", "4f", "1/3", "2/3", 0.1718], ["As", "4f", "1/3", "2/3", 0.6053]], "relaxed_in": "r²SCAN+rVV10", "starting_structure": "a measured one from the Crystallography Open Database"}, "ground_state": {"method": "r²SCAN+rVV10", "program": "dft", "energy_above_hull_meV_per_atom": 0, "magnetic_order": "ferromagnetic", "kind_of_order_is_decided_in_this_method": false}, "notes_on_the_results": {"notes": ["No hyperfine field is given, since in our tests at Eu and Gd its contact part was 3 to 8 times the whole measured field.", "The remaining notes are on the crystal's structure and ground state.", "The magnetic order is undecided, since the lowest states are too close to rank with confidence.", "r²SCAN puts europium's filled 4f states too high, which often closes a gap, and then makes its magnetic order unreliable. In that functional the crystal's electrons nearly fill whole bands, so the real one may well be a semiconductor.", "r²SCAN+rVV10 can choose the wrong magnetic order in a metal."]}, "run_times": {"this_property": ["r²SCAN+rVV10 single point with electric field gradients, 2 runs (10 atoms, spin-polarised): 55 s (900 k-points) and 3.1 min (1,805 k-points) on 16 vCPUs."]}}